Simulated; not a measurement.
{"formula": "Ni14GaSn", "space_group": "P4/mmm", "property": "orbital make-up of the electronic states", "method": {"name": "r²SCAN, with Löwdin's projections of the states", "program": "our DFT code", "known_error": "In our tests on 61 crystals, our DFT code and VASP agreed within 0.05 eV on a centre and 1 point on a share nine times in ten, but another choice of orbitals often changes a share by 10 to 60% of itself, and typically moves a centre by 0.1 eV, or by 0.3 for an early metal's d and 0.7 for a metal's p."}, "notes": ["Our DFT code projects the states on free atoms' orbitals, made orthogonal by Löwdin's method, and our own script averages over energy, so counts and shares are approximate.", "A shell's centre is the mean energy of the middle 80% of its filled states, over all its element's atoms, and its marks are the means around their 10% and 90% points. Its count includes its share of the bonds, so a formally empty shell has one too.", "Energies are from the Fermi level, and states are counted down to −12 eV, or −17 for Ga 4s, Ga 4p, Sn 5s and Sn 5p. A shell may have gaps between its marks, so its centre is a mean and needn't be a level. Weight in a distant band can pull a mark far out, and the centre too.", "Densities of states are of both spins, and are converged to about 5%, except beside narrow peaks and in dips. Those at the Fermi level are averaged over about 0.1 eV, so beside a steep edge they take in its tail.", "The rest of the states lies in shells that aren't named, such as most elements' outer s, or in no orbital, as between the atoms. Most metals' empty p shells aren't projected on, so their neighbours' counts and shares take in part of that weight.", "These states are calculated without spin–orbit coupling, which would split Sn 5p.", "The remaining notes are on the crystal's structure and ground state.", "r²SCAN can give a metal moments that are too large, or that the real one lacks, and can choose the wrong order."], "caution": "The crystal's structure or ground state is in some doubt; see the notes after the results.", "structure": {"cell": {"a": 5.041, "c": 7.065}, "sites": [["Ni", "1a", 0, 0, 0], ["Ni", "1c", 0.5, 0.5, 0], ["Ni", "2e", 0, 0.5, 0.5], ["Ni", "2f", 0, 0.5, 0], ["Ni", "8r", 0.2458, 0.2458, 0.2378], ["Ga", "1b", 0, 0, 0.5], ["Sn", "1d", 0.5, 0.5, 0.5]], "relaxed_in": "r²SCAN", "starting_structure": "a calculated one from the Alexandria database"}, "values": {"filled_shells": {"Ni 3d": {"electrons_per_atom": 8.8, "centre_eV": -2.22, "lower_mark_eV": -4.1, "upper_mark_eV": -0.8}, "Ga 4s": {"electrons_per_atom": 1.3, "centre_eV": -7.56, "lower_mark_eV": -9.7, "upper_mark_eV": -3.0}, "Ga 4p": {"electrons_per_atom": 2.6, "centre_eV": -4.33, "lower_mark_eV": -7.5, "upper_mark_eV": -1.6}, "Sn 5s": {"electrons_per_atom": 1.4, "centre_eV": -8.99, "lower_mark_eV": -10.9, "upper_mark_eV": -3.6}, "Sn 5p": {"electrons_per_atom": 3.1, "centre_eV": -4.8, "lower_mark_eV": -7.5, "upper_mark_eV": -1.9}}, "states_at_the_fermi_level_per_eV_per_atom": 1.07, "mean_states_per_eV_per_atom_in_ranges_from_the_fermi_level": {"−1.5 to 0 eV": 1.74, "−0.3 to 0 eV": 0.95, "0 to 0.3 eV": 1.2, "0 to 1.5 eV": 0.57}, "shares_at_the_fermi_level_percent": {"Ni 3d": 91, "Sn 5p": 1, "Ga 4p": 1, "the rest": 6}, "states_at_the_fermi_level_per_eV_per_atom_of_its_element": {"Ni 3d": 1.12, "Ga 4s": 0.065, "Ga 4p": 0.18, "Sn 5s": 0.047, "Sn 5p": 0.22}}, "ground_state": {"method": "r²SCAN", "program": "our DFT code", "energy_above_hull_meV_per_atom": 42, "magnetic_order": "ferromagnetic", "kind_of_order_is_decided_in_this_method": false}, "notes_on_the_results": {"notes": ["Within 1.5 eV of the Fermi level the density of states, per eV and atom and averaged over about 0.1 eV, is highest (2.79) at −1.15 eV. Within 1.5 eV of the Fermi level it is lowest (0.29) at +1.05 eV.", "The remaining notes are on the crystal's structure and ground state.", "The magnetic order is undecided, since the lowest states are too close to rank with confidence."]}, "run_times": {"this_property": ["Our DFT code, r²SCAN single point with density of states (16 atoms, 245 k-points, 1,690-point k-mesh for the density of states, spin-polarised): 1.8 min on 16 vCPUs (Intel Xeon)."]}}